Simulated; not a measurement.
{"formula": "RbLaTiSe4", "space_group": "P2_1/m", "property": "spin–orbit splittings at the band edges", "method": {"name": "r²SCAN with spin–orbit coupling", "program": "dft", "known_error": "In our tests on 11 semiconductors with no atom heavier than tellurium, r²SCAN's split-off energies were typically 5% under the measured ones (in Carrier and Wei, arXiv:cond-mat/0403409), while its gaps are usually too narrow, and its spin splittings have had only one test against measurement (Sakano et al., arXiv:1205.3005)."}, "notes": ["The bands, and so the gap, were made self-consistent with spin–orbit coupling, with no atom moved.", "The crystal has an inversion, which with time reversal keeps every level twofold, so no band's spins are split.", "Coordinates of k are in the reciprocal axes of the conventional cell.", "The remaining notes are on the crystal's structure and ground state.", "The gap in r²SCAN+rVV10 is typically 20 to 30% too narrow, by our tests."], "structure": {"cell": {"a": 7.034, "b": 6.963, "c": 9.319, "beta": 108.56}, "sites": [["Rb", "2e", 0.2294, 0.25, 0.4358], ["La", "2e", 0.2722, 0.25, 0.9497], ["Ti", "2e", 0.7144, 0.25, 0.8165], ["Se", "2e", 0.9149, 0.25, 0.0726], ["Se", "2e", 0.9182, 0.25, 0.6587], ["Se", "4f", 0.4839, 0.5096, 0.778]], "relaxed_in": "r²SCAN+rVV10", "starting_structure": "a calculated one from the Alexandria database"}, "values": {"r²SCAN_gap_without_the_coupling_eV": 2.03, "r²SCAN_gap_with_the_coupling_eV": 2.02, "valence_top_at": "near k = (0.38, 0, 0.29)", "conduction_bottom_at": "near k = (0.25, 0, 0)", "valence_spin_splitting_meV": 0, "valence_spin_splitting_coefficient_α_eV_Å": 0, "conduction_spin_splitting_meV": 0, "conduction_spin_splitting_coefficient_α_eV_Å": 0}, "ground_state": {"method": "r²SCAN+rVV10", "program": "dft", "energy_above_hull_meV_per_atom": 12, "magnetic_order": "none"}, "notes_on_the_results": {"notes": ["Without the coupling, neither edge is a threefold level that lies clear of the other bands, so no split-off energy is given."]}, "run_times": {"this_property": ["r²SCAN single point (14 atoms, 24 k-points): 14 s on 4 vCPUs (Intel Xeon).", "r²SCAN single point (14 atoms, 96 k-points): 14 s on 16 vCPUs (Intel Xeon).", "r²SCAN single point with band energies, 2 runs (14 atoms, 24 k-points): 16 s (bands at 76 k-points) and 25 s (bands at 43 k-points) on 16 vCPUs (Intel Xeon).", "r²SCAN single point with band energies (14 atoms, 24 k-points, bands at 20 k-points): 28 s on 4 vCPUs (Intel Xeon).", "r²SCAN+SOC single point with band energies (14 atoms, 24 k-points, with a search for the band edges over many further k-points): 39 s on 16 vCPUs (Intel Xeon).", "Together these used 28 vCPU-minutes."]}}